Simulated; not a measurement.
{"material": "amorphous SiO₂/largely crystalline HfO₂ with an oxide layer of Bi, at 10.9×10¹⁴ cations/cm²", "family": "thinner and thicker dipole layers between amorphous silica and largely crystalline hafnia", "design": {"dopant": "Bi", "codopant": null, "share": 50, "cations": 12}, "added_cations_1e14_per_cm2": {"Bi": 10.88}, "method": "Learned potentials made this structure. NEP89 quenched the two films, and PET-MAD relaxed them, and then, with every mass set to 25 u, melted the middle of the stack at 5000 K, held it at 3200 K for 4.5 ps, cooled it to 1400 K in 9 ps and then to 100 K, and relaxed it. r²SCAN at 500 eV (PAW, Γ point, dipole correction) then relaxed it for up to 12 steps, towards 0.12 eV/Å. Atoms tagged 0 stayed where the potentials put them, and those tagged 2 moved as one body. The undoped stacks' and crystalline oxides' values were calculated beforehand in the DFT code, with the same PAW files. A threshold shift is the vacuum step of a blank, which is the same stack with a layer of HfO₂, less this stack's. The blank's layer has as many cations as this one. What HSE06 adds to the blank is taken from a blank with eight. No cell was tested for whether bonds still join the silica to the hafnia.", "check_against_measurements": "At this dose the method failed its check. With La, Al and Y, mean shifts from the blank were 0.37 V off, where predicting no shift gives 0.29, though the three came out in the measured order. From the stack with no layer, which wasn't the check's zero, they were 0.20 V off. The measured values were interpolated or scaled from other doses, and the other elements and quantities are unchecked at this one. No measured shift was compared for Bi.", "limits": "There is no silicon channel, gate metal or fixed charge, and the layer was put at the interface by hand. The potentials have no explicit long-range electrostatics. PET-MAD's energies favour large dipoles more than r²SCAN's do, so it probably exaggerates differences between layers. The slab's free faces can set its gap. The melt's height is fixed by an assumed volume for each oxide, which the added thickness mostly repeats.", "note": "This is one small glass. Its step scatters from glass to glass by 0.6 to 1.2 V, depending on the layer, so only the mean of many is a prediction. A state's shares are as the DFT code divides it among the atoms, and another division would give other shares.", "zero_of_the_shifts": "The blank only adds HfO₂ to HfO₂, which should shift nothing, yet its vacuum step lies 0.41 ± 0.05 V from that of the stack with no layer, for an unknown cause. So the zero of these shifts is unsure by about that much, and those from the blank were mostly more negative than the measured ones.", "threshold_shift_of_all_cells_V": {"mean": -0.987, "standard_error": 0.062, "cells": 127, "mean_from_the_stack_with_no_layer": -0.577}, "r2SCAN": {"vacuum_step_hafnia_less_silica_eV": -0.979, "slab_gap_eV": 2.639, "highest_filled_state_shares": {"O": 0.81, "Si": 0.0, "Hf": 0.02, "Bi": 0.17}, "lowest_empty_state_shares": {"O": 0.43, "Si": 0.03, "Hf": 0.0, "Bi": 0.54}, "threshold_shift_V": -0.944, "largest_force_left_eV_per_angstrom": 0.344, "dopants": {"Bi": {"effective_coordination_number": 4.03, "oxygen_bond_angstrom": 2.216, "share_of_its_oxygens_on_Si": 0.29, "share_of_its_oxygens_on_Hf": 0.45}}, "Si_O_Si_bridges": 44, "oxygens_on_one_Si": 8, "O_O_bonds": 0}, "structure_from_the_learned_potentials": {"cell_angstrom": [10.5, 10.5, 31.0], "elements": "O O O O O O Si O Si Si Si O O O O O Si Si Si O O O O O O Si Si Si O O O Si O O O O Si O O O O Si O O O O Si Si O O Si Si O O Si O O O O O Si Si Si Si O O O Si O O O Si O O Hf O O Hf Hf Hf O O O Hf O O O O Hf O O O Hf O O Hf O O O O Hf O Hf O O Hf O O O O O O Hf Hf Hf O Hf Hf O O O Hf Hf O Hf O O O Hf O Hf O O O O O O O O Hf Hf O O Hf O O O O Bi Bi O Bi Bi O O Bi Bi O O Bi O Bi O Bi Bi O O O Bi O Bi O O O", "tags": "010001100100101110101101100111011110100001101111011100001100000110101010222211121121122122122121222111221222211122111111122211121211212121222211111111111111111111111111111111", "positions_angstrom": [[2.609, 7.785, 8.136], [9.334, 5.844, 11.483], [5.663, 5.964, 8.353], [4.306, 8.141, 6.188], [8.296, 1.01, 6.025], [9.176, 3.363, 12.521], [9.007, 4.259, 11.203], [8.242, 5.737, 7.348], [5.286, 4.387, 8.287], [10.431, 3.019, 13.518], [10.488, 8.053, 6.302], [6.395, 3.799, 7.278], [3.351, 2.834, 11.637], [2.153, 3.563, 5.568], [5.199, 3.781, 9.766], [1.131, 9.685, 9.455], [2.298, 4.077, 11.597], [8.825, 5.439, 5.862], [1.278, 8.118, 9.006], [3.838, 4.085, 7.625], [4.724, 0.912, 10.161], [2.715, 5.604, 11.952], [0.274, 1.742, 5.858], [5.395, 5.103, 12.085], [7.0, 10.092, 10.108], [6.728, 1.001, 6.355], [0.624, 3.317, 6.102], [8.342, 7.059, 11.074], [7.774, 6.887, 9.593], [9.542, 0.462, 10.617], [6.477, 1.127, 7.983], [5.785, 0.218, 9.147], [1.197, 3.654, 12.704], [7.87, 10.243, 12.649], [5.842, 2.463, 11.938], [6.797, 8.0, 7.372], [0.706, 3.363, 9.235], [1.538, 8.068, 5.784], [9.853, 0.628, 8.052], [2.889, 5.972, 6.113], [6.051, 10.086, 5.931], [2.333, 7.172, 11.643], [1.065, 1.802, 9.539], [4.785, 4.361, 5.208], [4.111, 0.467, 12.69], [1.808, 4.198, 10.05], [4.458, 1.641, 11.628], [0.158, 0.474, 9.43], [9.567, 6.902, 5.564], [9.784, 3.711, 9.909], [8.334, 10.002, 11.129], [6.063, 6.224, 13.06], [9.976, 4.324, 5.532], [4.895, 9.647, 8.253], [7.15, 6.618, 8.165], [6.222, 2.207, 5.371], [6.897, 5.498, 14.188], [1.3, 7.227, 10.35], [7.487, 4.775, 5.099], [0.604, 3.731, 7.656], [3.409, 4.463, 6.091], [5.507, 8.925, 6.934], [6.265, 3.812, 5.657], [5.97, 3.898, 11.189], [7.066, 7.126, 12.086], [0.049, 7.833, 7.954], [7.471, 4.214, 10.764], [2.859, 7.511, 6.553], [4.996, 7.337, 13.575], [9.984, 9.557, 5.953], [1.696, 7.834, 12.973], [9.77, 0.587, 6.445], [8.884, 3.674, 23.887], [1.891, 8.925, 23.894], [7.134, 10.338, 24.372], [3.634, 1.279, 25.901], [0.155, 4.822, 22.162], [3.671, 6.034, 20.433], [0.193, 0.85, 20.578], [5.386, 2.426, 25.475], [0.107, 4.859, 17.714], [5.692, 4.178, 16.451], [3.64, 8.97, 25.852], [1.942, 8.665, 21.681], [2.019, 4.552, 20.099], [1.887, 6.203, 24.084], [7.137, 6.529, 25.896], [3.687, 7.433, 22.01], [7.136, 5.088, 24.371], [1.887, 3.675, 23.89], [8.882, 2.001, 20.288], [5.389, 3.672, 23.888], [3.636, 10.338, 24.376], [7.062, 10.083, 22.221], [8.886, 8.923, 23.89], [3.622, 0.573, 19.951], [0.138, 6.529, 25.899], [5.385, 0.951, 24.087], [7.136, 1.28, 25.897], [7.168, 4.836, 22.173], [7.123, 6.047, 20.411], [2.229, 1.868, 20.755], [8.885, 2.426, 25.472], [3.638, 3.721, 25.846], [5.486, 9.977, 20.056], [1.888, 7.674, 25.476], [1.887, 0.953, 24.086], [0.136, 1.281, 25.899], [3.638, 6.527, 25.897], [0.114, 7.632, 21.796], [7.102, 7.557, 21.96], [5.385, 7.154, 20.122], [0.136, 10.34, 24.375], [3.637, 5.088, 24.371], [8.826, 8.68, 21.694], [7.209, 2.285, 22.077], [5.504, 3.412, 21.896], [5.467, 3.725, 18.385], [5.78, 10.283, 16.169], [2.574, 10.015, 15.322], [2.31, 4.665, 15.922], [5.387, 7.675, 25.472], [1.886, 2.426, 25.474], [0.136, 8.971, 25.85], [5.368, 8.652, 21.693], [2.054, 7.363, 16.807], [4.986, 1.773, 20.993], [8.886, 0.95, 24.084], [1.775, 3.498, 21.819], [5.385, 8.923, 23.888], [7.049, 0.885, 20.577], [8.656, 7.308, 20.023], [5.387, 6.2, 24.082], [6.769, 2.209, 18.882], [7.134, 8.972, 25.847], [6.087, 7.186, 16.664], [7.136, 3.722, 25.849], [4.033, 2.176, 18.462], [0.133, 3.722, 25.846], [0.136, 5.09, 24.372], [8.887, 7.675, 25.476], [8.887, 6.202, 24.085], [0.181, 10.094, 22.236], [8.918, 3.417, 21.832], [10.46, 9.38, 14.654], [3.607, 8.075, 11.152], [3.614, 4.577, 22.188], [8.384, 9.025, 16.16], [1.507, 9.97, 13.385], [4.082, 0.893, 16.307], [3.866, 5.296, 18.314], [1.462, 9.318, 17.033], [8.908, 3.162, 18.431], [1.726, 9.973, 20.082], [7.026, 5.142, 18.522], [0.116, 6.186, 20.164], [8.749, 0.085, 14.661], [5.343, 4.566, 20.297], [3.616, 10.017, 22.009], [5.15, 8.988, 12.192], [8.859, 4.552, 20.158], [6.825, 8.994, 17.476], [3.282, 10.233, 17.926], [3.837, 6.174, 16.326], [7.325, 5.548, 16.251], [2.136, 7.288, 20.079], [0.037, 1.428, 13.761], [0.351, 2.018, 18.726], [0.452, 5.59, 15.716], [9.023, 8.517, 11.076], [1.923, 3.528, 18.118], [0.113, 2.286, 22.047], [8.844, 10.105, 20.265], [10.196, 3.756, 14.945]]}, "structure_after_r2SCAN": {"cell_angstrom": [10.5, 10.5, 31.0], "elements": "O O O O O O Si O Si Si Si O O O O O Si Si Si O O O O O O Si Si Si O O O Si O O O O Si O O O O Si O O O O Si Si O O Si Si O O Si O O O O O Si Si Si Si O O O Si O O O Si O O Hf O O Hf Hf Hf O O O Hf O O O O Hf O O O Hf O O Hf O O O O Hf O Hf O O Hf O O O O O O Hf Hf Hf O Hf Hf O O O Hf Hf O Hf O O O Hf O Hf O O O O O O O O Hf Hf O O Hf O O O O Bi Bi O Bi Bi O O Bi Bi O O Bi O Bi O Bi Bi O O O Bi O Bi O O O", "tags": "010001100100101110101101100111011110100001101111011100001100000110101010222211121121122122122121222111221222211122111111122211121211212121222211111111111111111111111111111111", "positions_angstrom": [[2.609, 7.785, 8.136], [9.211, 5.909, 11.567], [5.663, 5.964, 8.353], [4.306, 8.141, 6.188], [8.296, 1.01, 6.025], [9.234, 3.33, 12.433], [9.012, 4.32, 11.192], [8.242, 5.737, 7.348], [5.286, 4.387, 8.287], [10.55, 3.131, 13.397], [10.488, 8.053, 6.302], [6.395, 3.799, 7.278], [3.371, 2.924, 11.606], [2.153, 3.563, 5.568], [5.21, 3.794, 9.772], [1.133, 9.734, 9.429], [2.382, 4.2, 11.481], [8.825, 5.439, 5.862], [1.283, 8.158, 8.994], [3.838, 4.085, 7.625], [4.658, 0.936, 10.105], [2.923, 5.69, 11.793], [0.274, 1.742, 5.858], [5.504, 4.952, 12.213], [6.937, 10.078, 10.082], [6.728, 1.001, 6.355], [0.624, 3.317, 6.102], [8.268, 7.122, 11.051], [7.888, 6.924, 9.524], [9.507, 0.477, 10.594], [6.477, 1.127, 7.983], [5.745, 0.232, 9.132], [1.199, 3.917, 12.534], [7.726, 10.413, 12.553], [5.838, 2.378, 11.879], [6.797, 8.0, 7.372], [0.738, 3.438, 9.233], [1.538, 8.068, 5.784], [9.853, 0.628, 8.052], [2.889, 5.972, 6.113], [6.051, 10.086, 5.931], [2.423, 7.235, 11.653], [1.009, 1.868, 9.595], [4.785, 4.361, 5.208], [3.937, 0.577, 12.652], [1.925, 4.261, 9.926], [4.395, 1.669, 11.558], [0.146, 0.517, 9.428], [9.567, 6.902, 5.564], [9.861, 3.924, 9.895], [8.26, 10.058, 11.08], [6.209, 6.172, 13.004], [9.976, 4.324, 5.532], [4.895, 9.647, 8.253], [7.15, 6.618, 8.165], [6.222, 2.207, 5.371], [7.422, 5.742, 13.927], [1.374, 7.331, 10.374], [7.487, 4.775, 5.099], [0.604, 3.731, 7.656], [3.409, 4.463, 6.091], [5.507, 8.925, 6.934], [6.265, 3.812, 5.657], [6.012, 3.832, 11.183], [6.828, 7.205, 11.83], [0.049, 7.833, 7.954], [7.498, 4.153, 10.709], [2.859, 7.511, 6.553], [5.13, 7.204, 13.674], [9.984, 9.557, 5.953], [1.691, 7.736, 13.011], [9.77, 0.587, 6.445], [8.531, 4.338, 23.17], [1.538, 9.589, 23.177], [6.781, 11.002, 23.656], [3.281, 1.943, 25.185], [-0.207, 5.481, 21.515], [3.303, 6.705, 19.765], [-0.176, 1.545, 19.839], [5.033, 3.09, 24.758], [-0.355, 5.511, 17.038], [5.276, 5.234, 15.846], [3.286, 9.634, 25.136], [1.583, 9.345, 20.961], [1.556, 5.323, 19.432], [1.534, 6.867, 23.368], [6.784, 7.193, 25.18], [3.315, 8.108, 21.353], [6.782, 5.752, 23.654], [1.533, 4.339, 23.173], [8.514, 2.732, 19.56], [5.036, 4.336, 23.172], [3.282, 11.002, 23.659], [6.709, 10.758, 21.493], [8.532, 9.586, 23.174], [3.275, 1.29, 19.222], [-0.216, 7.193, 25.182], [5.031, 1.615, 23.37], [6.783, 1.944, 25.18], [6.832, 5.514, 21.466], [6.763, 6.745, 19.76], [1.866, 2.596, 20.0], [8.532, 3.09, 24.756], [3.284, 4.384, 25.13], [5.114, 10.65, 19.363], [1.535, 8.338, 24.76], [1.533, 1.616, 23.369], [-0.218, 1.944, 25.183], [3.285, 7.191, 25.181], [-0.246, 8.29, 20.97], [6.769, 8.226, 21.281], [5.03, 7.82, 19.481], [-0.217, 11.003, 23.658], [3.283, 5.752, 23.654], [8.482, 9.363, 20.958], [6.861, 2.983, 21.342], [5.159, 4.086, 21.186], [5.112, 4.398, 17.675], [5.301, 10.656, 15.166], [2.324, 10.114, 14.807], [2.068, 5.255, 15.361], [5.034, 8.339, 24.756], [1.533, 3.089, 24.758], [-0.218, 9.635, 25.134], [5.008, 9.327, 21.005], [1.455, 7.78, 16.439], [4.633, 2.455, 20.28], [8.533, 1.614, 23.368], [1.387, 4.206, 21.119], [5.031, 9.587, 23.171], [6.697, 1.602, 19.854], [8.221, 8.039, 19.236], [5.034, 6.864, 23.366], [6.358, 2.802, 18.107], [6.78, 9.635, 25.13], [5.479, 8.029, 16.534], [6.783, 4.386, 25.132], [3.612, 2.929, 17.765], [-0.22, 4.386, 25.129], [-0.217, 5.754, 23.655], [8.534, 8.339, 24.759], [8.534, 6.866, 23.368], [-0.169, 10.749, 21.498], [8.6, 4.134, 21.105], [10.177, 9.488, 14.306], [3.669, 8.256, 11.356], [3.267, 5.244, 21.464], [7.813, 9.373, 15.661], [1.221, 9.941, 12.984], [3.593, 1.266, 15.3], [3.47, 5.882, 17.729], [1.164, 9.774, 16.706], [8.65, 3.81, 17.65], [1.377, 10.67, 19.324], [6.78, 5.716, 17.888], [-0.241, 6.937, 19.198], [8.648, 0.389, 14.43], [5.04, 5.238, 19.585], [3.248, 10.701, 21.29], [5.173, 9.076, 12.534], [8.67, 5.275, 19.438], [6.23, 9.91, 16.921], [3.066, 10.849, 17.218], [3.485, 6.86, 15.765], [7.032, 6.674, 15.963], [1.874, 8.048, 19.332], [0.322, 1.567, 13.634], [-0.032, 2.587, 17.968], [0.156, 6.033, 15.008], [8.953, 8.574, 11.155], [1.652, 4.16, 17.454], [-0.244, 2.95, 21.314], [8.49, 10.811, 19.539], [10.267, 3.891, 14.785]]}, "run_times": ["melt and quench of 2 cells with the learned potential PET-MAD, 64 runs (174 atoms): 2,103 to 5,799 s each on 4 vCPUs (AMD EPYC, Intel Xeon).", "r²SCAN relaxation, 127 runs (174 atoms): 125 to 728 s each on 16 vCPUs (AMD EPYC, Intel Xeon).", "HSE06 single point, 4 runs (174 atoms): 515 to 901 s each on 16 vCPUs (AMD EPYC)."]}